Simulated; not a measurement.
{"fragment": "I", "formula": "I", "covered_by": "Br*, 10 in the cell, or 7.4 a nm²", "face": "Mo₃Si(110)", "about": "Part of a network of reactions for the thermal atomic layer deposition of Mo3Si on itself. The slab was cut from the crystal at rev-vdW-DF2's lattice (a = 4.891 Å), and is 6.7 Å thick, with its lowest 44% of atoms held and Si outermost. In rev-vdW-DF2 it had the lowest surface energy of 15 endings of 5 low-index faces that aren't polar, each in its smallest cell, at chemical potentials midway between those of the film's equilibria with its two neighbouring solids. In rev-vdW-DF2's tests of this slab with Cl, CO and an adatom, a finer k-mesh than the energies' moved an energy of adsorption by up to 0.008 eV (0.5%), a wider cell (where the site was the same) by 0.005 eV (0.3%), and more held layers by 0.05 eV (3.1%), where the percentages are of those energies' mean size.", "method": "Plane-wave PAW DFT in our DFT code. rev-vdW-DF2 made the structures and vibrations, from starts that learned potentials proposed, and r²SCAN+rVV10, optB88-vdW and RPBE are single points on those structures. optB88-vdW is close kin to rev-vdW-DF2, so their agreement shows little. RPBE has no dispersion, so it binds large fragments too weakly, to the slab and to each other. A star marks what is adsorbed. Energies are electronic, with no zero-point energy unless they say so. PET-MAD ran with D3 dispersion. The slab is Mo48Si24, with its lowest 32 atoms held, in a cell of 1.35 nm² by 22.5 Å, with a dipole correction. Its k-mesh is 2×2 shifted for structures and 3×3 shifted for energies, which are extrapolated from a Gaussian smearing of 0.2 eV. Each energy had a search for lower electronic states. rev-vdW-DF2's also tested for a magnet, and the other methods have spin only where it found one. In a bond or a structure the slab's atoms are marked (s) and the layer's (l), and z is from the slab's highest atom under the layer alone. Atoms count as bonded within 1.22 times the sum of their covalent radii plus 0.1 Å, and hollows of different stacking aren't told apart. Wavenumbers are with the slab held still, so by the reduced mass the stretch of a bond to one of its atoms is too low, by up to about half where that atom is much the lighter. The layer is held still too, so the stretch of a heavy atom's bond to one of its light atoms can be several times too low. The layer's copies are spectators, and whatever the equation names is added to them. Every structure has that same count, which stay whole on the slab but are arranged anew, and its energy is taken against the layer alone, as its own search arranged it, which needn't be the lowest way. What is added can squeeze the spectators into the rest of a small cell, which can cost more than on a wide face at this coverage. Only a metal atom that is added, bare or in a complex, may bond to spectators, and not if one of its ligands is their like. Any other bond to one counts as another species, and so as another step. Whether such a layer would form, or last at a process's temperature, isn't tested here.", "the_layer_alone_in_rev-vdW-DF2": {"copies_by_their_bonds": {"Br to 1 Mo and 1 Si": 6, "Br to 1 Mo": 2, "Br to 1 Si": 2}}, "known_errors": ["Against 9 binding energies of H, O and small molecules on Ru, Rh and Ir, derived from measurements, the mean absolute error was 0.33 eV (29% of the mean size) in rev-vdW-DF2, 0.49 (43%) in r²SCAN+rVV10, 0.33 (29%) in optB88-vdW and 0.29 (25%) in RPBE. In rev-vdW-DF2, all of them were too strong. RPBE's error is mostly that of NH₃ and two alkanes, which it binds too weakly or not at all. In rev-vdW-DF2, 7 differences between them of over 0.2 eV (0.61 on average) were 25% off, and 100% had the right sign. So rev-vdW-DF2 missed our pass mark (0.2 eV and 25%, with differences under 50% off and 85% right in sign). Trends between faces are barely tested. No measured case had a halogen, a precursor or a large ligand, or was on Mo or a compound.", "That check is of clean faces. Among spectators only two values were checked, water's binding among O on Ru and CO's barrier to burning among O on Rh (with 0.44 of a layer, against the measured 0.5), and the mean absolute error was 0.18 eV (20% of the mean size) in rev-vdW-DF2, 0.33 (37%) in r²SCAN+rVV10, 0.18 (21%) in optB88-vdW and 0.27 (30%) in RPBE. These are too few for a pass.", "A lower arrangement may exist. A fragment that is no step's reactant has seldom had such a start.", "Of 161 random states and tops on covered faces, a search twice as long from another seed found one lower by over 0.1 eV for 29 (18%), by 1.12 eV at most, and only a higher one for 25. It found one for 1 of the 2 that had none.", "In 14 random cases with no spin in the narrower cells, VASP's r²SCAN+rVV10 gave the saddles' heights over their two ends within 0.008 eV of this program's on average (1.0% of their mean size), and 0.04 eV at worst."], "search": "The learned potential PET-MAD relaxed 64 starts, and then 32 changes to the lowest. Some were set aside, as it bonded to a spectator (6 starts). Another learned potential relaxed the lowest again. DFT relaxed 5 of the proposed structures.", "reaction": "I(g) → I*", "its_energy_eV": {"covered": {"rev-vdW-DF2": -1.45, "r²SCAN+rVV10": -1.48, "optB88-vdW": -1.37, "RPBE": -0.5, "range": "0.98 eV, 82% of their mean size (0.11 eV without RPBE)", "signs": "agree"}, "clean": {"rev-vdW-DF2": -2.56, "r²SCAN+rVV10": -2.55, "optB88-vdW": -2.55, "RPBE": -2.02}}, "rise_from_the_clean_face_eV": {"rev-vdW-DF2": 1.11, "r²SCAN+rVV10": 1.08, "optB88-vdW": 1.17, "RPBE": 1.53, "range": "0.45 eV, 37% of their mean size (0.09 eV without RPBE)", "signs": "agree"}, "in_rev-vdW-DF2": {"bonded": "I to 1 Mo and 1 Si", "bonded_on_the_clean_face": "I to 1 Mo and 1 Si", "bonds_to_the_slab_Å": {"I1–Si(s)": [2.6], "I1–Mo(s)": [2.89]}, "bader_charge_e": -0.27, "work_function_eV": {"the_layer_alone": 5.41, "with_it": 5.36}, "wavenumbers_cm-1": "67 70 126", "to_the_nearest_spectators_Å": ["I1–Br(l) 3.51", "I1–Br(l) 3.63", "I1–Br(l) 3.79"], "structure_Å": "I1 0.00 0.00 1.87; Mo(s) 1.06 -0.07 -0.81; Si(s) -1.32 0.93 -0.17; Br(l) 2.68 -2.23 2.28; Br(l) 1.35 3.36 1.59; Br(l) -2.83 -2.52 1.64"}, "run_times": ["a search for a fragment's layers with the learned potential PET-MAD (92 atoms): 2,892 s on 16 vCPUs (AMD EPYC).", "anneals by molecular dynamics, and relaxations with a learned potential, and not DFT (82 atoms): 86 s on one shared H100.", "relaxations with a learned potential, and not DFT, 2 runs (82 to 83 atoms): 2 to 3 s each on one shared H100.", "rev-vdW-DF2 relaxation of a slab in our DFT code, 10 runs (82 to 83 atoms): 56 to 243 s each on 16 vCPUs (AMD EPYC, Intel Xeon).", "rev-vdW-DF2 single point on a slab in our DFT code, with a search for lower electronic states, 4 runs (82 to 83 atoms): 25 to 609 s each on 16 vCPUs (AMD EPYC, Intel Xeon).", "a search for a fragment's poses with the learned potential PET-MAD (73 atoms): 72 s on 16 vCPUs (AMD EPYC).", "a search for a fragment's poses among spectators with the learned potential PET-MAD (83 atoms): 201 s on 16 vCPUs (AMD EPYC).", "r²SCAN+rVV10 single point on a slab in our DFT code, with a search for lower electronic states, 2 runs (82 to 83 atoms): 129 to 207 s each on 16 vCPUs (AMD EPYC).", "optB88-vdW single point on a slab in our DFT code, with a search for lower electronic states, 2 runs (82 to 83 atoms): 40 to 69 s each on 16 vCPUs (AMD EPYC).", "RPBE single point on a slab in our DFT code, with a search for lower electronic states, 2 runs (82 to 83 atoms): 42 to 50 s each on 16 vCPUs (AMD EPYC, Intel Xeon).", "rev-vdW-DF2 force constants of an adsorbate by finite differences in our DFT code (83 atoms): 138 s on 16 vCPUs (Intel Xeon)."]}